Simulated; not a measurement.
{"formula": "Zr3Ni2", "space_group": "Immm", "property": "optical response and colour of a metal", "method": {"name": "r²SCAN", "program": "dft", "known_error": "In our tests on 21 metals, its reflectance near 633 nm missed the measured one by 4 percentage points in the median, but by 19 to 28 in copper, TiN and AuAl₂, and in an earlier test by 38 in VN."}, "notes": ["The spectrum is that of independent particles, without local fields or spin–orbit coupling. The free electrons' damping isn't calculated, but taken as 0.1 eV. The transitions between bands are smeared by 0.1 eV, and their lifetimes, which would smooth peaks and dips, are left out.", "A reflectance is a flat surface's at normal incidence, and the colour is that of its mirror reflection in daylight. They and ε are means over polarisations. The film is free-standing and has that mean ε, and the sunlight is AM1.5G. The sphere is far smaller than the wavelength, and a value for a range is a mean over photon energy.", "The lowest plasmon is taken as the first energy at which ε₁ rises through zero with an ε₂ under 2, or under 5 if that zero is sharp. The strongest peak of energy loss can lie far higher. Over 8 eV ε₁ often grazes zero, so the plasmon can be many eV wide, and another zero could have counted. Its energy hasn't been tested against measurement."], "caution": "The crystal's structure or ground state is in some doubt; see the notes after the results.", "values": {"unscreened_plasma_energy_of_free_electrons_eV": 3.8, "least_unscreened_plasma_energy_over_polarisations_eV": 3.05, "polarisation_of_plasmon_and_onset": "along a", "lowest_plasmon_eV": 16.08, "interband_onset_eV": null, "reflectance_percent": {"450 nm": 53, "550 nm": 58, "633 nm": 61, "650 nm": 61}, "permittivity_at_633_nm": {"ε1": -4.1, "ε2": 25}, "interband_ε2": {"0.5 eV": 82, "0.75 eV": 49, "1 eV": 38, "1.25 eV": 35, "1.5 eV": 37, "2 eV": 24, "3 eV": 15, "5 eV": 7.5}, "plasmonic_quality_−ε1/ε2_at_633_nm": 0.16, "colour_CIELAB": {"L*": 81, "a*": 1, "b*": 5, "C*": 5}, "sunlight_absorbed_by_an_opaque_piece_percent": 38, "daylight_through_a_10_nm_film_percent": 21, "width_of_hyperbolic_range_eV": 0.0, "absorption_of_a_small_sphere_in_water_um2_per_um3": {"400 to 700 nm": 15, "700 to 1350 nm": 4.1}, "mean_interband_ε2_from_800_to_2500_nm": 44}, "structure": {"cell": {"a": 3.393, "b": 6.121, "c": 8.747}, "sites": [["Zr", "2a", 0, 0, 0], ["Zr", "4j", 0.5, 0, 0.3021], ["Ni", "4h", 0, 0.1963, 0.5]], "relaxed_in": "r²SCAN", "starting_structure": "a calculated one from the Alexandria database"}, "ground_state": {"method": "r²SCAN", "program": "dft", "energy_above_hull_meV_per_atom": 88, "magnetic_order": "none"}, "notes_on_the_results": {"notes": ["The free electrons' plasma energy is 3.80 eV (4.5 along a, 3.6 along b and 3.1 along c). The plasmon is given for light polarised along a, where the crystal conducts best. That polarisation's ε₁ first rises through zero at 0.99 eV, but with an ε₂ of 33 that is too damped to count as a plasmon. The lowest zero that is sharp, or has little loss, is the plasmon at 16.08 eV.", "For light polarised along a, the ε₂ of the transitions between bands is already over 1 at 0.3 eV, the lowest energy that is looked at, so no onset is given. A clear window, in which it stays under 1 just above the plasmon, is looked for only where the plasmon lies under 5 eV.", "At 633 nm, depending on the polarisation, it reflects 61% along a, 64% along b and 59% along c, a contrast of 5 points.", "The absorption of a small sphere of it in water has no strong, clear peak between 0.5 and 5 eV, but rises to 69 μm² per μm³ by 5 eV. The sphere's plasmon needs ε₁ near −3.5 and a small ε₂.", "From 0.99 eV to 1.46 eV, ε₁ is negative for one polarisation and positive for another, and that is the widest of several such stretches. But to count as hyperbolic it has to be larger in size than ε₂ in both, and no such range is 0.05 eV wide. Within that stretch it comes nearest at 1.17 eV, where ε is 7.4 + 35i along a, 2.0 + 36i along b and −7.1 + 33i along c.", "The remaining notes are on the crystal's structure and ground state.", "Another structure of this formula, one from OQMD in space group P4/mbm, lies 30 meV per atom below the crystal."]}, "run_times": {"this_property": ["r²SCAN single point with independent-particle optics (5 atoms, 675 k-points, 91 bands, k·p interpolation between the k-points): 2.1 min on 4 vCPUs (Intel Xeon)."]}}